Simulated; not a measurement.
{"formula": "Rb3TeF8", "space_group": "I-42m", "property": "refractive index and optical absorption", "method": {"name": "r²SCAN by independent particles, moved to HSE06's gap, without excitons, local fields, phonons or spin–orbit coupling", "program": "dft", "known_error": "We have no test on magnets, and in our tests on 54 other crystals with direct gaps over 1.2 eV, it missed the refractive index measured below the gap by 3% on average."}, "notes": ["The onsets share the error of HSE06's gap. We have no test on such magnets, and in our tests on 44 magnetic insulators of 3d metals HSE06 missed the measured gap by 0.7 eV on average.", "The remaining notes are on the crystal's structure and ground state.", "r²SCAN can choose the wrong magnetic order, or give one to a crystal that really has none."], "caution": "Some of these results are doubtful; see the notes after them.", "structure": {"cell": {"a": 6.798, "c": 9.249}, "sites": [["Rb", "2a", 0, 0, 0], ["Rb", "4d", 0, 0.5, 0.25], ["Te", "2b", 0, 0, 0.5], ["F", "8i", 0.1272, 0.1272, 0.3163], ["F", "8i", 0.2064, 0.2064, 0.5644]], "relaxed_in": "r²SCAN", "starting_structure": "a calculated one from the Alexandria database"}, "values": {"refractive_index_at_long_wavelengths": 1.69, "electronic_permittivity": 2.84, "refractive_index_at_589_nm": 1.36, "refractive_index_at_589_nm_by_polarisation": {"across c": 1.4, "along c": 1.27}, "birefringence_at_long_wavelengths": 0.101, "birefringence_at_589_nm": 0.134, "abbe_number": null, "onset_of_direct_absorption_at_1_per_μm_eV": 1.5, "onset_above_band_gap_eV": 0.1, "onset_of_direct_absorption_at_10_per_μm_eV": 1.5, "direct_absorption_at_589_nm_per_μm": 0, "efficiency_of_an_ideal_solar_cell_0.5_μm_thick_by_direct_absorption_percent": 8.5}, "ground_state": {"method": "r²SCAN", "program": "dft", "energy_above_hull_meV_per_atom": 45, "magnetic_order": "antiferromagnetic"}, "notes_on_the_results": {"notes": ["Every transition is moved up by 0.91 eV, which makes the least direct gap 1.50 eV, as in HSE06. The band gap in HSE06 is 1.40 eV, and without phonons nothing is absorbed between the two.", "The transition across r²SCAN's least direct gap is weak: its Kane energy 2|p|²/m is 0.21 eV, as a mean over polarisations (0.00 across c and 0.63 along c). No transition at that point up to 3.0 eV higher has a mean Kane energy of 1 eV. But absorption is strong just above that gap, so the transition across the least direct gap doesn't describe the edge.", "Up to 9 eV, the mean ε₂, smoothed by 0.1 eV, has 5 peaks, of which the lowest in energy and the most prominent are 0.91 at 4.4 eV, 0.36 at 5.4 eV, 1.5 at 6.3 eV and 3.6 at 8.0 eV.", "The mean index rises by 0.2948 from 656 to 486 nm, for an Abbe number of 1.2, which doesn't count, since the crystal absorbs at or near those wavelengths.", "Sunlight (AM1.5G) offers 32.8 mA/cm² above the band gap of 1.40 eV, of which a film 500 nm thick on a mirror, with no reflection at its front, absorbs 8.6 by direct transitions. With only the radiative loss of a perfect absorber with that gap, a film's efficiency would be 8.5%. That is as uncertain as the absorption near the edge.", "The shift exceeds the gap that it corrects, so the strength of the absorption near the edge is uncertain. Where that absorption is strong, the index is uncertain too, even at long wavelengths. In a magnet one shift for all transitions is crude, and those within an ion's own shell, which colour many such crystals, are missing. If p, d or f levels of Te form a band edge, spin–orbit coupling mixes them, which can brighten a weak or forbidden transition, though not one that parity forbids.", "The remaining notes are on the crystal's structure and ground state.", "In r²SCAN, a gap as narrow as this crystal's is often half the real one, or less.", "By the formula's charges, its Te has a partly filled s shell, so in the real crystal those ions may split into two valences, and have no moments. In our tests the lowest forms of BaBiO₃, SrBiO₃ and BiO₂ had two Bi sites and no moments."]}, "run_times": {"this_property": ["HSE06 single point with band energies (24 atoms, 3×3×3 k-mesh, bands at 6 k-points, spin-polarised): 69 s on 16 vCPUs (Intel Xeon).", "r²SCAN single point with independent-particle optics (24 atoms, 216 k-points, 184 bands, k·p interpolation between the k-points, spin-polarised): 99 s on 16 vCPUs (Intel Xeon).", "r²SCAN single point with independent-particle optics (24 atoms, 216 k-points, 1 k-point for the optics, 33 empty bands, spin-polarised): 83 s on 16 vCPUs (Intel Xeon).", "Together these used 67 vCPU-minutes."]}}